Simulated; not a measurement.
{"formula": "ZrB12", "space_group": "Fm-3m", "property": "relaxed structure and ground state", "method": {"name": "MS2", "program": "VASP 6.6.1", "in_general": "The crystal is relaxed with density functional theory in VASP, a plane-wave PAW code, using MS2, a meta-GGA functional, with spin. DFT starts from a learned potential's guess (PET-MAD or PET-OMat) where that lies near the starting structure, and from the starting structure too where the guess goes far. A few collinear magnetic orders are tried wherever a moment survives, and the relaxation keeps the starting symmetry unless such an order lowers it. All this is at 0 K, for perfectly ordered crystals, without zero-point energy, spin–orbit coupling, a Hubbard U or long-range dispersion forces. VASP gives the energies, forces and stresses, and our own optimiser moves the atoms and the cell, with the stress corrected for the finite cutoff. In our tests, runs on one structure settled in states up to 0.17 eV per atom apart, and volumes were up to 8% too small."}, "values": {"volume_Å3_per_atom": 7.7, "density_g_per_cm3": 3.66, "formation_energy_eV_per_atom": -0.253, "band_gap_eV": 0.0, "magnetic_order": "none"}, "structure": {"cell": {"a": 7.371}, "sites": [["Zr", "4a", 0, 0, 0], ["B", "48i", 0.5, 0.1699, 0.1699]], "relaxed_in": "MS2", "starting_structure": "a measured one from the Crystallography Open Database", "before_relaxation": {"space_group": "Fm-3m", "cell": {"a": 7.408}, "sites": [["Zr", "4a", 0, 0, 0], ["B", "48i", 0.5, 0.1698, 0.1698]]}}, "measured": ["Measured at 293 K: a = 7.408 Å (Zeitschrift für Kristallographie - New Crystal Structures 217, 301, 2002; COD 8100741). The relaxed volume is 1.5% smaller. In the measured cell, the relaxed fractional coordinates put every atom within 0.01 Å of its measured place."], "notes_on_the_results": {"notes": ["Relaxed ZrB₁₂: space group Fm-3m, 13 atoms in the primitive cell, 7.70 Å³ per atom, 3.66 g/cm³", "Neighbours: Zr has 24 B at 2.74 Å. B has 5 B (1 at 1.67 and 4 at 1.77 Å) and 2 Zr at 2.74 Å.", "Formation energy: −0.253 eV per atom, from hcp Zr (space group P6_3/mmc) and α-rhombohedral B (space group R-3m).", "Magnetism: no moments survive from a start with parallel spins.", "Band gap (MS2): none, so it is a metal. The density of states at the Fermi level, averaged over about 0.1 eV, is 0.10 per eV per atom."]}, "run_times": {"this_calculation": ["VASP, MS2 single point, 2 runs (13 atoms): 83 s (8×8×8 k-mesh) and 2.6 min (4×4×4 k-mesh, spin-polarised, light settings) on 4 vCPUs (AMD EPYC).", "The learned potential PET-OMat, finite-difference Hessian to precondition DFT's relaxation (13 atoms): 13 s on 4 vCPUs (AMD EPYC).", "VASP, MS2 relaxation (13 atoms, 6×6×6 k-mesh, 3 steps): 2.6 min on 4 vCPUs (AMD EPYC).", "VASP, MS2 single point with band energies (13 atoms, 432 k-points, bands at 51 k-points): 2.1 min on 4 vCPUs (AMD EPYC).", "Together these used 36 vCPU-minutes."]}}